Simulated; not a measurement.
{"formula": "C3H10Cl2N2Pt", "space_group": "Pbcm", "property": "orbital make-up of the electronic states", "method": {"name": "r²SCAN+rVV10, with Löwdin's projections of the states", "program": "our DFT code", "known_error": "In our tests on 61 crystals, our DFT code and VASP agreed within 0.05 eV on a centre and 1 point on a share nine times in ten, but another choice of orbitals often changes a share by 10 to 60% of itself, and typically moves a centre by 0.1 eV, or by 0.3 for an early metal's d and 0.7 for a metal's p."}, "notes": ["Our DFT code projects the states on free atoms' orbitals, made orthogonal by Löwdin's method, and our own script averages over energy, so counts and shares are approximate.", "A shell's centre is the mean energy of the middle 80% of its filled states, over all its element's atoms, and its marks are the means around their 10% and 90% points. Its count includes its share of the bonds, so a formally empty shell has one too.", "Energies are from the valence-band top, and states are counted down to −12 eV. A shell may have gaps between its marks, so its centre is a mean and needn't be a level. Weight in a distant band can pull a mark far out, and the centre too.", "The shares of the highest filled and the lowest empty state are means over any states that are degenerate with them. Those within 0.3 eV can differ, since a flatter band nearby can outweigh that state.", "The rest of the states lies in shells that aren't named, such as most elements' outer s, or in no orbital, as between the atoms. Most metals' empty p shells aren't projected on, so their neighbours' counts and shares take in part of that weight.", "These states are calculated without spin–orbit coupling, which would split Pt 5d.", "The remaining notes are on the crystal's structure and ground state.", "In a crystal of molecules, the gap in r²SCAN+rVV10 was typically 35 to 45% narrower than by G₀W₀ in our tests."], "caution": "Some of these results are doubtful; see the notes after them.", "values": {"filled_shells": {"N 2p": {"electrons_per_atom": 3.8, "centre_eV": -7.38, "lower_mark_eV": -9.6, "upper_mark_eV": -3.5}, "H 1s": {"electrons_per_atom": 0.6, "centre_eV": -6.63, "lower_mark_eV": -10.2, "upper_mark_eV": -3.6}, "Pt 5d": {"electrons_per_atom": 8.6, "centre_eV": -2.23, "lower_mark_eV": -5.9, "upper_mark_eV": -0.9}, "C 2p": {"electrons_per_atom": 2.9, "centre_eV": -6.2, "lower_mark_eV": -9.4, "upper_mark_eV": -3.7}, "Cl 3p": {"electrons_per_atom": 5.5, "centre_eV": -3.42, "lower_mark_eV": -5.2, "upper_mark_eV": -1.6}}, "shares_within_0.3_eV_of_the_valence_band_top_percent": {"Pt 5d": 81, "N 2p": 4, "Cl 3p": 3, "the rest": 12}, "shares_within_0.3_eV_of_the_conduction_band_bottom_percent": {"Pt 5d": 47, "N 2p": 18, "Cl 3p": 17, "H 1s": 3, "C 2p": 1, "the rest": 14}, "shares_of_the_highest_filled_state_percent": {"Pt 5d": 81, "N 2p": 4, "Cl 3p": 3, "the rest": 11}, "shares_of_the_lowest_empty_state_percent": {"Pt 5d": 48, "N 2p": 17, "Cl 3p": 15, "H 1s": 3, "C 2p": 2, "the rest": 15}}, "structure": {"cell": {"a": 8.152, "b": 7.018, "c": 12.69}, "sites": [["N", "8e", 0.1692, 0.0951, 0.1319], ["H", "4d", 0.3834, 0.2888, 0.25], ["H", "4d", 0.4574, 0.6187, 0.25], ["H", "8e", 0.128, 0.0197, 0.0683], ["H", "8e", 0.1639, 0.2368, 0.1119], ["H", "8e", 0.3514, 0.6097, 0.6538], ["H", "8e", 0.4141, 0.094, 0.082], ["Pt", "4d", 0.001, 0.0695, 0.25], ["C", "4d", 0.4094, 0.1356, 0.25], ["C", "8e", 0.3432, 0.0454, 0.1503], ["Cl", "8e", 0.194, 0.5583, 0.1149]], "relaxed_in": "r²SCAN+rVV10", "starting_structure": "a measured one from the Crystallography Open Database"}, "ground_state": {"method": "r²SCAN+rVV10", "program": "our DFT code", "energy_above_hull_meV_per_atom": 139, "magnetic_order": "none"}, "notes_on_the_results": {"notes": ["What a shell has below the lowest energy that is counted, as in the 2s bands of N, O and F, is left out, so its count can be short. That limit may run through a band here, so the marks and centres of H 1s may depend on it.", "The remaining notes are on the crystal's structure and ground state.", "Its volume ends 8% smaller than in the measured structure from which it began. The calculation leaves out thermal and zero-point expansion."]}, "run_times": {"this_property": ["Our DFT code, r²SCAN+rVV10 single point with density of states (72 atoms, 36 k-points, 280-point k-mesh for the density of states): 86 s on 16 vCPUs (Intel Xeon)."]}}